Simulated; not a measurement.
{"formula": "BaCoS2", "space_group": "P-1", "property": "relaxed structure and formation energy", "method": {"name": "r²SCAN", "program": "dft", "known_error": "On compounds other than oxides and halides in our tests, it missed measured formation enthalpies by 0.06 eV per atom and volumes by 1.6% on average. Its competing phases and elements may have used one too. Put on one zero, their energies agreed within 0.13 meV per atom in nine of ten, but about one magnetic run in fifty ended in another state."}, "notes": ["The hull is built from a list of measured and predicted phases of these elements, in the same method. Most of those were relaxed by a learned potential and then loosely by DFT, which in a few left the potential's cell as it was.", "In our tests the cohesive energies of 22 transition metals missed by 0.4 eV per atom on average, and a compound carries its elements' errors in proportion.", "A label such as Ba1 counts that element's sites, in the structure's order.", "The formation energy is relative to bcc Ba, ferromagnetic fcc Co (lower in r²SCAN than its usual form) and orthorhombic S₈.", "Its gap is called direct or indirect in the zone of the magnetic cell, which is twice as large as the crystal's primitive cell and folds its bands.", "r²SCAN's large moments can open a gap in a chalcogenide or pnictide of Fe, Co or Ni that is really a metal, as FeSe is, though a real gap may also be over twice as wide.", "r²SCAN can choose the wrong magnetic order, or give one to a crystal that really has none."], "structure": {"cell": {"a": 4.377, "b": 8.952, "c": 9.434, "alpha": 90.14, "beta": 90.11, "gamma": 90.05}, "sites": [["Ba", "2i", 0.2487, 0.2008, 0.3778], ["Ba", "2i", 0.251, 0.1933, 0.8728], ["Co", "2i", 0.2525, 0.5902, 0.368], ["Co", "2i", 0.2529, 0.5902, 0.8808], ["S", "2i", 0.2483, 0.8451, 0.8723], ["S", "2i", 0.2494, 0.8458, 0.377], ["S", "2i", 0.2495, 0.5158, 0.6251], ["S", "2i", 0.2495, 0.5193, 0.1245]], "relaxed_in": "r²SCAN", "before_relaxation": {"source": "a measured one from the Crystallography Open Database", "space_group": "Cmme", "cell": {"a": 6.441, "b": 6.489, "c": 8.937}, "sites": [["Ba", "4g", 0, 0.25, 0.3024], ["Co", "4g", 0, 0.25, 0.9062], ["S", "4a", 0.25, 0, 0], ["S", "4g", 0, 0.25, 0.651]]}}, "values": {"formation_energy_eV_per_atom": -1.416, "energy_above_hull_meV_per_atom": 53, "cohesive_energy_eV_per_atom": 4.58, "band_gap_eV": 0.4, "gap_is_direct": false, "least_direct_gap_eV": 0.55, "density_g_per_cm3": 4.68, "volume_Å3_per_atom": 23.1, "magnetic_order": "antiferromagnetic", "kind_of_order_is_decided_in_this_method": true, "net_moment_μB_per_formula_unit": 0.0, "dimensions_of_bonding": 3, "is_polar": false, "nearest_neighbours_Å": {"Co–S": 2.28, "Ba–S": 3.12}, "neighbours": {"Ba1 and Ba2": "7 S at 3.12 to 3.38 Å [2 more S at 3.66 to 3.76 Å]", "Co1 and Co2": "5 S at 2.28 to 2.52 Å [CoS₅ square pyramid]", "S1 and S2": "1 Co at 2.28 to 2.29 Å and 5 Ba at 3.12 to 3.27 Å", "S3": "4 Co at 2.38 to 2.52 Å and 2 Ba at 3.35 Å", "S4": "4 Co (1 at 2.38, 2 at 2.39 and 1 at 2.41 Å) and 2 Ba at 3.37 and 3.38 Å"}, "shortest_distances_of_other_pairs_Å": {"Ba–Co": 3.49, "Co–Co": 3.51}, "lowest_mixture_of_other_formulas": [{"formula": "BaS", "space_group": "Fm-3m", "share_of_atoms": 0.5, "formation_energy_eV_per_atom": -2.428, "structure_is_from": "the Materials Project"}, {"formula": "CoS", "space_group": "F-43m", "share_of_atoms": 0.5, "formation_energy_eV_per_atom": -0.51, "structure_is_from": "our own calculations"}], "energy_above_that_mixture_meV_per_atom": 53}, "measured": ["Measured at 295 K, in space group Cmme: a = 6.441 Å, b = 6.489 Å and c = 8.937 Å (Baenziger et al., Acta Crystallographica C, 1994; COD 2010018). The relaxed volume is 1.0% smaller. The relaxed crystal is less symmetric than the measured one: its cell's shape differs by strains of up to 4.0%, and its atoms are displaced by up to 0.17 Å. The measured crystal has half as many atoms in its primitive cell.", "The measured magnetic order is antiferromagnetic, in a stripe pattern, by neutron diffraction (quoted by Abushammala et al., arXiv:2302.12208, 2023).", "The measured ordered moment of its Co atoms is about 3 μB, by neutron diffraction, on a powder (Mandrus et al., Journal of Applied Physics, 1997).", "The measured Néel temperature is about 290 K, from the peak in specific heat, on a powder (Abushammala et al., arXiv:2302.12208, 2023).", "A real order can be non-collinear, or repeat over a longer distance than any of the few arrangements that are calculated.", "An ordered moment that is measured by neutrons includes the orbital part, and in an antiferromagnet is lowered by zero-point fluctuations of the spins, while a calculated one is the spin within a sphere.", "Measured on BaCoS2 (Cmme): volume 23.35 Å³/atom (diffraction).", "Measured on BaCoS2 (Cmme): volume 23.35 Å³/atom (295 K, diffraction)."], "notes_on_the_results": {"notes": ["DFT reaches this structure both by itself and after a learned potential has taken the relaxation's first steps. No distortion of lower symmetry was looked for, except any that an order of spins or orbitals brings, so the crystal may be unstable against one.", "The crystal's structure is within 0.1 Å of space group P2_1/m.", "The crystal's relaxation began in space group Cmme with 8 atoms in the primitive cell, and didn't keep that symmetry.", "Through its 7 S, each Ba shares faces with 2 Ba, edges with 6 Ba and 5 Co, and corners with 4 Ba and 3 Co. Through its 5 S, each Co shares edges with 5 Ba and 4 Co, and corners with 3 Ba and 4 Co (Co–S–Co 132 to 149°).", "Another structure of this formula, one from the Materials Project in space group P4/nmm, lies 23 meV per atom above the crystal."]}, "run_times": {"relaxation_and_ground_state": ["r²SCAN single point, 6 runs (8 atoms): from 8 s (72 k-points, spin-polarised) to 26 s (216 k-points, spin-polarised, light settings) on 4 vCPUs (AMD EPYC), summing to 94 s.", "r²SCAN single point, 9 runs (spin-polarised): from 8 s (8 atoms, 384 k-points, light settings) to 4.3 min (32 atoms, 96 k-points, light settings) on 16 vCPUs (AMD EPYC), summing to 7.7 min.", "r²SCAN relaxation, 5 runs (spin-polarised): from 34 s (8 atoms, 486 k-points, 7 steps) to 81 s (32 atoms, 36 k-points, 9 steps) on 16 vCPUs, summing to 3.9 min.", "r²SCAN relaxation (8 atoms, 72 k-points, spin-polarised, 5 steps): 23 s on 4 vCPUs (AMD EPYC).", "r²SCAN single point with band energies, 3 runs (32 atoms, 72 k-points, spin-polarised): from 83 s (bands at 30 k-points) to 2.8 min (bands at 114 k-points) on 16 vCPUs (AMD EPYC), summing to 6.1 min.", "Together these used 4.8 vCPU-hours."]}}